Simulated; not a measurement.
{"formula": "Zr5Cr", "space_group": "C2/m", "property": "orbital make-up of the electronic states", "method": {"name": "r²SCAN, with Löwdin's projections of the states", "program": "our DFT code", "known_error": "In our tests on 61 crystals, our DFT code and VASP agreed within 0.05 eV on a centre and 1 point on a share nine times in ten, but another choice of orbitals often changes a share by 10 to 60% of itself, and typically moves a centre by 0.1 eV, or by 0.3 for an early metal's d and 0.7 for a metal's p."}, "notes": ["Our DFT code projects the states on free atoms' orbitals, made orthogonal by Löwdin's method, and our own script averages over energy, so counts and shares are approximate.", "A shell's centre is the mean energy of the middle 80% of its filled states, over all its element's atoms, and its marks are the means around their 10% and 90% points. Its count includes its share of the bonds, so a formally empty shell has one too.", "Energies are from the Fermi level, and states are counted down to −17 eV. A shell may have gaps between its marks, so its centre is a mean and needn't be a level. Weight in a distant band can pull a mark far out, and the centre too.", "Densities of states are of both spins, and are converged to about 5%, except beside narrow peaks and in dips. Those at the Fermi level are averaged over about 0.1 eV, so beside a steep edge they take in its tail.", "The rest of the states lies in shells that aren't named, such as most elements' outer s, or in no orbital, as between the atoms. Most metals' empty p shells aren't projected on, so their neighbours' counts and shares take in part of that weight.", "The remaining notes are on the crystal's structure and ground state.", "r²SCAN puts the magnetic metals Cr, Fe and Co too low in energy beside many of their compounds, so one that has been made can seem unstable, most of all where that element is among its competing phases.", "r²SCAN can give a metal moments that are too large, or that the real one lacks, and can choose the wrong order."], "caution": "The crystal's structure or ground state is in some doubt; see the notes after the results.", "structure": {"cell": {"a": 11.139, "b": 3.384, "c": 7.483, "beta": 110.18}, "sites": [["Zr", "2a", 0, 0, 0], ["Zr", "4i", 0.3295, 0, 0.18], ["Zr", "4i", 0.3454, 0, 0.6515], ["Cr", "2c", 0, 0, 0.5]], "relaxed_in": "r²SCAN", "starting_structure": "a calculated one from the Alexandria database"}, "values": {"filled_shells": {"Zr 4d": {"electrons_per_atom": 3.1, "centre_eV": -1.43, "lower_mark_eV": -2.9, "upper_mark_eV": -0.3}, "Cr 3d": {"electrons_per_atom": 4.8, "centre_eV": -2.36, "lower_mark_eV": -3.0, "upper_mark_eV": -1.0}}, "states_at_the_fermi_level_per_eV_per_atom": 1.31, "mean_states_per_eV_per_atom_in_ranges_from_the_fermi_level": {"−1.5 to 0 eV": 1.14, "−0.3 to 0 eV": 1.21, "0 to 0.3 eV": 1.31, "0 to 1.5 eV": 1.26}, "shares_at_the_fermi_level_percent": {"Zr 4d": 78, "Cr 3d": 7, "the rest": 16}, "states_at_the_fermi_level_per_eV_per_atom_of_its_element": {"Zr 4d": 1.23, "Cr 3d": 0.52}}, "ground_state": {"method": "r²SCAN", "program": "our DFT code", "energy_above_hull_meV_per_atom": 116, "magnetic_order": "antiferromagnetic"}, "notes_on_the_results": {"notes": ["Within 1.5 eV of the Fermi level the density of states, per eV and atom and averaged over about 0.1 eV, is highest (1.52) at +0.80 eV. Within 1.5 eV of the Fermi level it is lowest (0.71) at the upper end of that range.", "The remaining notes are on the crystal's structure and ground state.", "The crystal's relaxation began in space group Cm with 6 atoms in the primitive cell, and ended within 0.03 Å of the higher symmetry of space group C2/m.", "In its magnetic order, a distortion strains the crystal by up to 0.3%, which is averaged out in the structure that is given."]}, "run_times": {"this_property": ["Our DFT code, r²SCAN single point with density of states (12 atoms, 210 k-points, 1,300-point k-mesh for the density of states, spin-polarised): 2.9 min on 16 vCPUs (AMD EPYC)."]}}